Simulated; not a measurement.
{"formula": "V2Al5Ge5", "space_group": "Cmcm", "property": "orbital make-up of the electronic states", "method": {"name": "r²SCAN, with Löwdin's projections of the states", "program": "our DFT code", "known_error": "In our tests on 61 crystals, our DFT code and VASP agreed within 0.05 eV on a centre and 1 point on a share nine times in ten, but another choice of orbitals often changes a share by 10 to 60% of itself, and typically moves a centre by 0.1 eV, or by 0.3 for an early metal's d and 0.7 for a metal's p."}, "notes": ["Our DFT code projects the states on free atoms' orbitals, made orthogonal by Löwdin's method, and our own script averages over energy, so counts and shares are approximate.", "A shell's centre is the mean energy of the middle 80% of its filled states, over all its element's atoms, and its marks are the means around their 10% and 90% points. Its count includes its share of the bonds, so a formally empty shell has one too.", "Energies are from the Fermi level, and states are counted down to −17 eV. A shell may have gaps between its marks, so its centre is a mean and needn't be a level. Weight in a distant band can pull a mark far out, and the centre too.", "Densities of states are of both spins, and are converged to about 5%, except beside narrow peaks and in dips. Those at the Fermi level are averaged over about 0.1 eV, so beside a steep edge they take in its tail.", "The rest of the states lies in shells that aren't named, such as most elements' outer s, or in no orbital, as between the atoms. Most metals' empty p shells aren't projected on, so their neighbours' counts and shares take in part of that weight."], "structure": {"cell": {"a": 5.374, "b": 12.844, "c": 11.378}, "sites": [["V", "8g", 0.2457, 0.1087, 0.25], ["Al", "4c", 0, 0.2884, 0.25], ["Al", "8f", 0, 0.0431, 0.6279], ["Al", "8f", 0, 0.3343, 0.5475], ["Ge", "4c", 0, 0.7782, 0.25], ["Ge", "8f", 0, 0.1566, 0.0569], ["Ge", "8f", 0, 0.4661, 0.1335]], "relaxed_in": "r²SCAN", "starting_structure": "a measured one from the Crystallography Open Database"}, "values": {"filled_shells": {"V 3d": {"electrons_per_atom": 4.1, "centre_eV": -2.05, "lower_mark_eV": -5.1, "upper_mark_eV": -0.7}, "Al 3p": {"electrons_per_atom": 1.9, "centre_eV": -4.99, "lower_mark_eV": -10.7, "upper_mark_eV": -1.3}, "Ge 4s": {"electrons_per_atom": 1.3, "centre_eV": -8.94, "lower_mark_eV": -11.6, "upper_mark_eV": -3.5}, "Ge 4p": {"electrons_per_atom": 3.0, "centre_eV": -3.71, "lower_mark_eV": -7.4, "upper_mark_eV": -1.2}}, "states_at_the_fermi_level_per_eV_per_atom": 0.29, "mean_states_per_eV_per_atom_in_ranges_from_the_fermi_level": {"−1.5 to 0 eV": 0.4, "−0.3 to 0 eV": 0.25, "0 to 0.3 eV": 0.3, "0 to 1.5 eV": 0.55}, "shares_at_the_fermi_level_percent": {"V 3d": 39, "Ge 4p": 28, "Al 3p": 17, "Ge 4s": 5, "the rest": 11}, "states_at_the_fermi_level_per_eV_per_atom_of_its_element": {"V 3d": 0.69, "Al 3p": 0.12, "Ge 4s": 0.037, "Ge 4p": 0.19}}, "ground_state": {"method": "r²SCAN", "program": "our DFT code", "energy_above_hull_meV_per_atom": 60, "magnetic_order": "none"}, "notes_on_the_results": {"notes": ["Within 1.5 eV of the Fermi level the density of states, per eV and atom and averaged over about 0.1 eV, is highest (1.02) at +1.25 eV. Within 1.5 eV of the Fermi level it is lowest (0.18) at −0.35 eV."]}, "run_times": {"this_property": ["Our DFT code, r²SCAN single point with density of states (24 atoms, 147 k-points, 1,014-point k-mesh for the density of states): 2.1 min on 16 vCPUs (Intel Xeon)."]}}